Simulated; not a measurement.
{"formula": "Eu5Sn3H", "space_group": "I4/mcm", "property": "altermagnetism and spin splitting", "method": {"name": "r²SCAN", "program": "dft", "known_error": "Its classing of a given order agreed with a second analysis for all 137 antiferromagnets in our tests, so it is as sure as the calculated order and structure."}, "notes": ["The values leave out spin–orbit coupling.", "The remaining notes are on the crystal's structure and ground state.", "r²SCAN can make the volume of a compound of divalent Eu 5% too small.", "r²SCAN can choose the wrong magnetic order in a metal."], "caution": "The crystal's structure or ground state is in some doubt; see the notes after the results.", "structure": {"cell": {"a": 8.41, "c": 15.192}, "sites": [["Eu", "4c", 0, 0, 0], ["Eu", "16l", 0.1644, 0.6644, 0.1519], ["Sn", "4a", 0, 0, 0.25], ["Sn", "8h", 0.3766, 0.8766, 0], ["H", "4b", 0, 0.5, 0.25]], "relaxed_in": "r²SCAN", "starting_structure": "a calculated one from the Materials Project"}, "values": {"is_altermagnet": false, "largest_spin_moment_within_a_sphere_μB": 6.87, "best_other_order_less_best_altermagnet_meV_per_magnetic_atom": -6.4}, "ground_state": {"method": "r²SCAN", "program": "dft", "energy_above_hull_meV_per_atom": 0, "magnetic_order": "antiferromagnetic"}, "notes_on_the_results": {"notes": ["In the calculated order, spins are parallel out to 3.61 Å, and opposed in half of the Eu1–Eu2 pairs at 3.90 Å and in none of the Eu2–Eu2 pairs at 3.91 Å. An element's sites are numbered as they come in the structure. The real crystal's pattern can be another.", "It isn't an altermagnet, since a translation takes one spin's atoms to the other's, which makes the two spins' bands the same at every k-point. Of the orders that were searched, the best altermagnet lies 6.4 meV per Eu higher. That compares the best order of each sort on the structure and k-points of the search's rougher runs, and so leaves out what each gains by relaxing.", "The remaining notes are on the crystal's structure and ground state.", "In its magnetic order, a distortion shifts atoms by up to 0.06 Å, which is averaged out in the structure that is given.", "r²SCAN puts europium's filled 4f states too high, which often closes a gap. In that functional the crystal's electrons nearly fill whole bands, so the real one may well be a semiconductor.", "Spin–orbit coupling takes the ground state's density of states at the Fermi level from 1.14 to 2.15 per eV per atom. So large a change may come from a sharp peak, and is then unreliable."]}}